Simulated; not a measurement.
{"formula": "ZrIrZn2", "space_group": "Pmmn", "property": "Bader charges", "method": {"name": "r²SCAN, with Bader's analysis of the density", "program": "our DFT code", "known_error": "In our tests on over 100 crystals, our DFT code's and VASP's mean charges of an element differed by 0.01 e in the median, and by about 0.3 e at most, in perchlorates, where our DFT code's match a calculation with all the electrons."}, "notes": ["A Bader charge is not an oxidation state: in a salt it's usually smaller, and in an alloy it also counts how the atoms share the space.", "Our own script averages the atoms' charges, and gives any maximum of the density on a bond between two like atoms of a non-metal or metalloid to those atoms.", "Electrons between the atoms, as in an electride, count as an atom's unless the density has a maximum there.", "The values leave out spin–orbit coupling."], "caution": "The crystal's structure or ground state is in some doubt; see the notes after the results.", "structure": {"origin_choice": 2, "cell": {"a": 4.503, "b": 5.747, "c": 4.859}, "sites": [["Zr", "2a", 0.25, 0.25, 0.1275], ["Ir", "2b", 0.25, 0.75, 0.1892], ["Zn", "4e", 0.25, 0.5089, 0.6497]], "relaxed_in": "r²SCAN", "starting_structure": "a calculated one from the Alexandria database"}, "values": {"mean_charges_e": {"Zr": 1.64, "Ir": -1.61, "Zn": -0.01}, "mean_basin_volumes_Å3": {"Zr": 13.1, "Ir": 22.6, "Zn": 13.6}}, "ground_state": {"method": "r²SCAN", "program": "our DFT code", "energy_above_hull_meV_per_atom": 66, "magnetic_order": "none"}, "notes_on_the_results": {"notes": ["The remaining notes are on the crystal's structure and ground state.", "Started from a learned potential's guess instead, DFT relaxes the crystal into another form, with space group Pmmn and 16.42 Å³ per atom, which is 14 meV per atom lower, and which the energy above the hull doesn't count."]}, "run_times": {"this_property": ["Our DFT code, r²SCAN single point with Bader charges (8 atoms, 672 k-points): 55 s on 4 vCPUs (Intel Xeon)."]}}